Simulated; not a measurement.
{"material": "amorphous Ge₀.₈Ba₀.₂O₁.₈ on GaN", "family": "amorphous insulators on GaN and silicon carbide", "design": {"channel": "GaN", "host": "Ge", "guest": "Ba", "share": 0.2, "nitrogen": 0}, "what": "one periodic stack of amorphous Ge₀.₈Ba₀.₂O₁.₈ and GaN(0001), with two interfaces", "formula": "Ba8Ga120Ge32H18N120O81", "method": "Quenched from the melt with the learned potential PET-MAD, and partly relaxed in r²SCAN with the channel's inner planes held. The barriers use this stack's line-up, HSE06 edges for the channel, and dielectric-dependent PBE0 edges for the vibrating glass. The channel is two mirrored halves, whose backs are capped with hydrogen and face each other across a gap.", "check_against_measurements": {"summary": "Barriers for holes were compared with 18 photoemission values from three groups, mostly of simple oxides on GaN. A change of insulator within one group's values was 0.63 eV off, against 1.03 eV for predicting no change, but among the metal oxides alone it was hardly better than predicting no change. Barriers for electrons failed the same check (1.6 eV off, no better than no change), and oxynitrides, the interface's own dipole and the other properties are unchecked.", "properties": {"barrier for holes": {"bar": "missed, with an error in a change of 0.63 eV, where 0.5 was allowed and predicting no change gives 1.03", "least_change_taken_as_resolved": "0.65 eV"}}, "failed": {"barrier for electrons": "an error in a change of 1.63 eV, against a bar of 0.50 and 1.60 for predicting no change"}}, "known_limit": "Against 12 measured cases on GaN and SiC, ten of this method's conduction edges were within about 0.8 eV, as often high as low. MgO's was about 3 eV too low, and that of an oxide of Al and Ti 1.5 eV too high. So a change in the barrier for electrons between insulators was no better than predicting none.", "caveats": ["By our own rule, a cell is partly crystallised if its cations' strongest Bragg peak is over half a perfect crystal's. Glassy ones have 0.15 to 0.4 of it, and some lie between.", "The hybrid's gaps of these glasses can miss those of real films by about 2 eV either way. Silica's is 9.9 eV against a measured 8.9 (Afanas'ev and Stesmans, 2000), and MgO's barriers on GaN are 2.3 eV for holes and 0.1 for electrons, against a measured 1.2 and 2.8 (Supardan and colleagues, 2019)."], "quench_ps": 13.8, "partly_crystallised": false, "strongest_bragg_peak_of_the_cations": 0.218, "barriers_ev": {"electrons": 0.976, "holes": 1.883}, "r2scan_gap_at_one_k_point_ev": 1.754, "largest_force_left_ev_angstrom": 0.058, "structure_from_learned_potential": {"lattice_angstrom": [[9.567, 5.524, 0.0], [-9.567, 5.524, 0.0], [0.0, 0.0, 48.169]], "sites_fractional": [["Ga", 0.0012, 0.504, 0.5828], ["Ga", 0.1614, 0.8369, 0.5842], ["Ga", 0.9896, 0.9939, 0.5819], ["Ga", 0.1634, 0.3398, 0.5838], ["Ga", 0.3314, 0.6661, 0.5791], ["Ga", 0.33, 0.1739, 0.5855], ["Ga", 0.5012, 0.5053, 0.5839], ["Ga", 0.6585, 0.8324, 0.5814], ["Ga", 0.4922, 0.9948, 0.5837], ["Ga", 0.6718, 0.3384, 0.5844], ["Ga", 0.8291, 0.6662, 0.5807], ["Ga", 0.8308, 0.1675, 0.5824], ["N", 0.1655, 0.6725, 0.5691], ["N", 0.329, 0.0061, 0.5711], ["N", 0.1598, 0.1678, 0.5717], ["N", 0.3315, 0.4968, 0.5685], ["N", 0.4956, 0.8342, 0.5676], ["N", 0.5013, 0.3362, 0.5712], ["N", 0.6639, 0.6692, 0.5686], ["N", 0.827, 0.9992, 0.5682], ["N", 0.6608, 0.1652, 0.5707], ["N", 0.8346, 0.5012, 0.5687], ["N", 0.9963, 0.833, 0.5682], ["N", 0.9981, 0.3355, 0.5694], ["Ga", 0.1657, 0.6678, 0.5287], ["Ga", 0.3325, 0.001, 0.5299], ["Ga", 0.1661, 0.167, 0.5297], ["Ga", 0.3334, 0.4988, 0.5284], ["Ga", 0.5001, 0.8342, 0.5279], ["Ga", 0.5005, 0.3336, 0.5299], ["Ga", 0.666, 0.6669, 0.5285], ["Ga", 0.8325, 0.9998, 0.5284], ["Ga", 0.6656, 0.1664, 0.5296], ["Ga", 0.8335, 0.4996, 0.5286], ["Ga", 1.0, 0.8333, 0.5284], ["Ga", 0.0001, 0.3336, 0.5289], ["N", 0.0, 0.5, 0.5153], ["N", 0.1667, 0.8333, 0.5153], ["N", 0.0, 0.0, 0.5153], ["N", 0.1667, 0.3333, 0.5153], ["N", 0.3333, 0.6667, 0.5153], ["N", 0.3333, 0.1667, 0.5153], ["N", 0.5, 0.5, 0.5153], ["N", 0.6667, 0.8333, 0.5153], ["N", 0.5, 0.0, 0.5153], ["N", 0.6667, 0.3333, 0.5153], ["N", 0.8333, 0.6667, 0.5153], ["N", 0.8333, 0.1667, 0.5153], ["Ga", 0.0, 0.5, 0.4746], ["Ga", 0.1667, 0.8333, 0.4746], ["Ga", 0.0, 0.0, 0.4746], ["Ga", 0.1667, 0.3333, 0.4746], ["Ga", 0.3333, 0.6667, 0.4746], ["Ga", 0.3333, 0.1667, 0.4746], ["Ga", 0.5, 0.5, 0.4746], ["Ga", 0.6667, 0.8333, 0.4746], ["Ga", 0.5, 0.0, 0.4746], ["Ga", 0.6667, 0.3333, 0.4746], ["Ga", 0.8333, 0.6667, 0.4746], ["Ga", 0.8333, 0.1667, 0.4746], ["N", 0.1667, 0.6667, 0.4614], ["N", 0.3333, 1.0, 0.4614], ["N", 0.1667, 0.1667, 0.4614], ["N", 0.3333, 0.5, 0.4614], ["N", 0.5, 0.8333, 0.4614], ["N", 0.5, 0.3333, 0.4614], ["N", 0.6667, 0.6667, 0.4614], ["N", 0.8333, 1.0, 0.4614], ["N", 0.6667, 0.1667, 0.4614], ["N", 0.8333, 0.5, 0.4614], ["N", 0.0, 0.8333, 0.4614], ["N", 1.0, 0.3333, 0.4614], ["Ga", 0.1667, 0.6667, 0.4207], ["Ga", 0.3333, 1.0, 0.4207], ["Ga", 0.1667, 0.1667, 0.4207], ["Ga", 0.3333, 0.5, 0.4207], ["Ga", 0.5, 0.8333, 0.4207], ["Ga", 0.5, 0.3333, 0.4207], ["Ga", 0.6667, 0.6667, 0.4207], ["Ga", 0.8333, 1.0, 0.4207], ["Ga", 0.6667, 0.1667, 0.4207], ["Ga", 0.8333, 0.5, 0.4207], ["Ga", 0.0, 0.8333, 0.4207], ["Ga", 1.0, 0.3333, 0.4207], ["N", 0.0, 0.5, 0.4074], ["N", 0.1667, 0.8333, 0.4074], ["N", 0.0, 0.0, 0.4074], ["N", 0.1667, 0.3333, 0.4074], ["N", 0.3333, 0.6667, 0.4074], ["N", 0.3333, 0.1667, 0.4074], ["N", 0.5, 0.5, 0.4074], ["N", 0.6667, 0.8333, 0.4074], ["N", 0.5, 0.0, 0.4074], ["N", 0.6667, 0.3333, 0.4074], ["N", 0.8333, 0.6667, 0.4074], ["N", 0.8333, 0.1667, 0.4074], ["Ga", 0.0, 0.5, 0.3668], ["Ga", 0.1667, 0.8333, 0.3668], ["Ga", 0.0, 0.0, 0.3668], ["Ga", 0.1667, 0.3333, 0.3668], ["Ga", 0.3333, 0.6667, 0.3668], ["Ga", 0.3333, 0.1667, 0.3668], ["Ga", 0.5, 0.5, 0.3668], ["Ga", 0.6667, 0.8333, 0.3668], ["Ga", 0.5, 0.0, 0.3668], ["Ga", 0.6667, 0.3333, 0.3668], ["Ga", 0.8333, 0.6667, 0.3668], ["Ga", 0.8333, 0.1667, 0.3668], ["N", 0.1667, 0.6667, 0.3535], ["N", 0.3333, 1.0, 0.3535], ["N", 0.1667, 0.1667, 0.3535], ["N", 0.3333, 0.5, 0.3535], ["N", 0.5, 0.8333, 0.3535], ["N", 0.5, 0.3333, 0.3535], ["N", 0.6667, 0.6667, 0.3535], ["N", 0.8333, 1.0, 0.3535], ["N", 0.6667, 0.1667, 0.3535], ["N", 0.8333, 0.5, 0.3535], ["N", 0.0, 0.8333, 0.3535], ["N", 1.0, 0.3333, 0.3535], ["H", 0.3333, 1.0, 0.3323], ["H", 0.1667, 0.1667, 0.3323], ["H", 0.3333, 0.5, 0.3323], ["H", 0.5, 0.8333, 0.3323], ["H", 0.6667, 0.6667, 0.3323], ["H", 0.6667, 0.1667, 0.3323], ["H", 0.8333, 0.5, 0.3323], ["H", 0.0, 0.8333, 0.3323], ["H", 1.0, 0.3333, 0.3323], ["Ga", 0.0037, 0.4975, 0.0007], ["Ga", 0.1745, 0.835, 0.0002], ["Ga", 0.9953, 0.9929, 0.9989], ["Ga", 0.1719, 0.3313, 0.9986], ["Ga", 0.3375, 0.6673, 0.0012], ["Ga", 0.3365, 0.1633, 0.0022], ["Ga", 0.5039, 0.4994, 0.0], ["Ga", 0.67, 0.8357, 0.9991], ["Ga", 0.5056, 0.9998, 0.0016], ["Ga", 0.6698, 0.3301, 0.9984], ["Ga", 0.8374, 0.6655, 0.0051], ["Ga", 0.8361, 0.1654, 0.0001], ["N", 0.1686, 0.6665, 0.0133], ["N", 0.3377, 1.0, 0.0144], ["N", 0.1653, 0.1604, 0.0121], ["N", 0.3365, 0.4983, 0.0132], ["N", 0.5035, 0.8318, 0.0148], ["N", 0.5038, 0.3315, 0.0132], ["N", 0.6704, 0.6671, 0.0126], ["N", 0.8348, 0.9987, 0.0135], ["N", 0.6702, 0.1674, 0.014], ["N", 0.8352, 0.4983, 0.0135], ["N", 0.0046, 0.8318, 0.0135], ["N", 0.0075, 0.3318, 0.0136], ["Ga", 0.167, 0.6667, 0.0538], ["Ga", 0.3343, 0.9999, 0.0544], ["Ga", 0.1658, 0.166, 0.0534], ["Ga", 0.3332, 0.4995, 0.0536], ["Ga", 0.5007, 0.8333, 0.0543], ["Ga", 0.5014, 0.3332, 0.0537], ["Ga", 0.6659, 0.6672, 0.054], ["Ga", 0.8332, 1.0, 0.0536], ["Ga", 0.6674, 0.167, 0.0539], ["Ga", 0.8333, 0.4983, 0.0543], ["Ga", 0.0018, 0.8346, 0.0543], ["Ga", 0.0012, 0.3325, 0.0537], ["N", 0.0, 0.5, 0.0672], ["N", 0.1667, 0.8333, 0.0672], ["N", 0.0, 0.0, 0.0672], ["N", 0.1667, 0.3333, 0.0672], ["N", 0.3333, 0.6667, 0.0672], ["N", 0.3333, 0.1667, 0.0672], ["N", 0.5, 0.5, 0.0672], ["N", 0.6667, 0.8333, 0.0672], ["N", 0.5, 0.0, 0.0672], ["N", 0.6667, 0.3333, 0.0672], ["N", 0.8333, 0.6667, 0.0672], ["N", 0.8333, 0.1667, 0.0672], ["Ga", 0.0, 0.5, 0.1078], ["Ga", 0.1667, 0.8333, 0.1078], ["Ga", 0.0, 0.0, 0.1078], ["Ga", 0.1667, 0.3333, 0.1078], ["Ga", 0.3333, 0.6667, 0.1078], ["Ga", 0.3333, 0.1667, 0.1078], ["Ga", 0.5, 0.5, 0.1078], ["Ga", 0.6667, 0.8333, 0.1078], ["Ga", 0.5, 0.0, 0.1078], ["Ga", 0.6667, 0.3333, 0.1078], ["Ga", 0.8333, 0.6667, 0.1078], ["Ga", 0.8333, 0.1667, 0.1078], ["N", 0.1667, 0.6667, 0.1211], ["N", 0.3333, 1.0, 0.1211], ["N", 0.1667, 0.1667, 0.1211], ["N", 0.3333, 0.5, 0.1211], ["N", 0.5, 0.8333, 0.1211], ["N", 0.5, 0.3333, 0.1211], ["N", 0.6667, 0.6667, 0.1211], ["N", 0.8333, 1.0, 0.1211], ["N", 0.6667, 0.1667, 0.1211], ["N", 0.8333, 0.5, 0.1211], ["N", 0.0, 0.8333, 0.1211], ["N", 1.0, 0.3333, 0.1211], ["Ga", 0.1667, 0.6667, 0.1618], ["Ga", 0.3333, 1.0, 0.1618], ["Ga", 0.1667, 0.1667, 0.1618], ["Ga", 0.3333, 0.5, 0.1618], ["Ga", 0.5, 0.8333, 0.1618], ["Ga", 0.5, 0.3333, 0.1618], ["Ga", 0.6667, 0.6667, 0.1618], ["Ga", 0.8333, 1.0, 0.1618], ["Ga", 0.6667, 0.1667, 0.1618], ["Ga", 0.8333, 0.5, 0.1618], ["Ga", 0.0, 0.8333, 0.1618], ["Ga", 1.0, 0.3333, 0.1618], ["N", 0.0, 0.5, 0.175], ["N", 0.1667, 0.8333, 0.175], ["N", 0.0, 0.0, 0.175], ["N", 0.1667, 0.3333, 0.175], ["N", 0.3333, 0.6667, 0.175], ["N", 0.3333, 0.1667, 0.175], ["N", 0.5, 0.5, 0.175], ["N", 0.6667, 0.8333, 0.175], ["N", 0.5, 0.0, 0.175], ["N", 0.6667, 0.3333, 0.175], ["N", 0.8333, 0.6667, 0.175], ["N", 0.8333, 0.1667, 0.175], ["Ga", 0.0, 0.5, 0.2157], ["Ga", 0.1667, 0.8333, 0.2157], ["Ga", 0.0, 0.0, 0.2157], ["Ga", 0.1667, 0.3333, 0.2157], ["Ga", 0.3333, 0.6667, 0.2157], ["Ga", 0.3333, 0.1667, 0.2157], ["Ga", 0.5, 0.5, 0.2157], ["Ga", 0.6667, 0.8333, 0.2157], ["Ga", 0.5, 0.0, 0.2157], ["Ga", 0.6667, 0.3333, 0.2157], ["Ga", 0.8333, 0.6667, 0.2157], ["Ga", 0.8333, 0.1667, 0.2157], ["N", 0.1667, 0.6667, 0.229], ["N", 0.3333, 1.0, 0.229], ["N", 0.1667, 0.1667, 0.229], ["N", 0.3333, 0.5, 0.229], ["N", 0.5, 0.8333, 0.229], ["N", 0.5, 0.3333, 0.229], ["N", 0.6667, 0.6667, 0.229], ["N", 0.8333, 1.0, 0.229], ["N", 0.6667, 0.1667, 0.229], ["N", 0.8333, 0.5, 0.229], ["N", 0.0, 0.8333, 0.229], ["N", 1.0, 0.3333, 0.229], ["H", 0.3333, 1.0, 0.2501], ["H", 0.1667, 0.1667, 0.2501], ["H", 0.3333, 0.5, 0.2501], ["H", 0.5, 0.8333, 0.2501], ["H", 0.6667, 0.6667, 0.2501], ["H", 0.6667, 0.1667, 0.2501], ["H", 0.8333, 0.5, 0.2501], ["H", 0.0, 0.8333, 0.2501], ["H", 1.0, 0.3333, 0.2501], ["Ge", 0.4727, 0.606, 0.8], ["Ge", 0.3819, 0.3008, 0.7861], ["Ge", 0.4919, 0.4258, 0.8855], ["O", 0.3414, 0.1688, 0.9614], ["O", 0.9277, 0.9295, 0.9638], ["Ge", 0.2629, 0.2974, 0.644], ["Ge", 0.8367, 0.6384, 0.9042], ["O", 0.4767, 0.8266, 0.9144], ["Ge", 0.5599, 0.9107, 0.7819], ["O", 0.6587, 0.5246, 0.8994], ["O", 0.8882, 0.2505, 0.7169], ["O", 0.2149, 0.9434, 0.7394], ["O", 0.7211, 0.6975, 0.6703], ["O", 0.4288, 0.9372, 0.8639], ["Ge", 0.1139, 0.1829, 0.8273], ["O", 0.9023, 0.6837, 0.9387], ["O", 0.0261, 0.5069, 0.6206], ["O", 0.3615, 0.7218, 0.7166], ["O", 0.1034, 0.4572, 0.6757], ["O", 0.8519, 0.1525, 0.6196], ["O", 0.1846, 0.8665, 0.9628], ["Ge", 0.1052, 0.8873, 0.8256], ["O", 0.1539, 0.7047, 0.7697], ["O", 0.5363, 0.3015, 0.7967], ["O", 0.4529, 0.9537, 0.6209], ["O", 0.8016, 0.3646, 0.6744], ["O", 0.1899, 0.3833, 0.624], ["O", 0.0717, 0.0132, 0.8403], ["O", 0.7103, 0.0388, 0.7679], ["O", 0.3801, 0.4129, 0.6693], ["O", 0.1144, 0.4253, 0.7592], ["Ge", 0.9431, 0.3886, 0.6946], ["Ge", 0.8095, 0.9899, 0.6319], ["O", 0.129, 0.8492, 0.6213], ["Ge", 0.7964, 0.8579, 0.688], ["O", 0.9421, 0.7471, 0.8135], ["Ge", 0.9593, 0.868, 0.9336], ["Ge", 0.3003, 0.1223, 0.7252], ["O", 0.1804, 0.1829, 0.7158], ["Ge", 0.0452, 0.5314, 0.757], ["O", 0.5055, 0.9203, 0.6718], ["Ge", 0.589, 0.0183, 0.8467], ["O", 0.3749, 0.3247, 0.9121], ["O", 0.8217, 0.649, 0.619], ["O", 0.6569, 0.8275, 0.7119], ["Ba", 0.5097, 0.1639, 0.661], ["O", 0.3412, 0.6536, 0.6168], ["Ba", 0.3049, 0.4671, 0.7216], ["O", 0.2466, 0.0355, 0.6893], ["O", 0.8652, 0.8138, 0.9003], ["O", 0.7289, 0.0392, 0.8656], ["Ba", 0.9677, 0.1323, 0.7532], ["O", 0.4779, 0.2067, 0.7201], ["O", 0.6392, 0.8228, 0.9618], ["Ba", 0.1744, 0.5143, 0.9266], ["Ba", 0.1512, 0.7647, 0.696], ["Ba", 0.8924, 0.3078, 0.8637], ["O", 0.4915, 0.7324, 0.7756], ["Ge", 0.0932, 0.053, 0.6866], ["O", 0.3914, 0.0335, 0.9158], ["Ge", 0.4978, 0.8362, 0.9507], ["O", 0.9709, 0.1517, 0.8093], ["O", 0.18, 0.5499, 0.8717], ["O", 0.4167, 0.5254, 0.8745], ["O", 0.1576, 0.8354, 0.8547], ["O", 0.6974, 0.3349, 0.961], ["Ba", 0.7775, 0.8503, 0.8462], ["Ge", 0.9131, 0.5731, 0.8126], ["Ge", 0.2581, 0.886, 0.7692], ["O", 0.9783, 0.5263, 0.7228], ["O", 0.5679, 0.9069, 0.819], ["Ge", 0.5543, 0.5603, 0.6557], ["O", 0.9852, 0.8804, 0.6684], ["Ge", 0.272, 0.4844, 0.8526], ["O", 0.2124, 0.3334, 0.9601], ["O", 0.9328, 0.5904, 0.8825], ["O", 0.4928, 0.9811, 0.9639], ["Ge", 0.5026, 0.7942, 0.695], ["O", 0.2592, 0.7107, 0.6564], ["O", 0.8421, 0.1784, 0.9629], ["O", 0.2853, 0.1832, 0.7614], ["O", 0.4272, 0.469, 0.775], ["O", 0.7162, 0.3489, 0.6214], ["O", 0.2285, 0.9555, 0.7997], ["O", 0.3462, 0.6836, 0.9633], ["O", 0.1435, 0.3034, 0.8555], ["Ge", 0.5966, 0.324, 0.8309], ["O", 0.2025, 0.7504, 0.9], ["Ge", 0.436, 0.8061, 0.64], ["O", 0.6059, 0.6327, 0.8211], ["Ge", 0.1059, 0.6674, 0.8673], ["O", 0.8028, 0.9936, 0.6676], ["O", 0.495, 0.3175, 0.8593], ["Ge", 0.1707, 0.5412, 0.6403], ["O", 0.9432, 0.6321, 0.6598], ["O", 0.9418, 0.9601, 0.7106], ["O", 0.3319, 0.2128, 0.6239], ["O", 0.5127, 0.536, 0.6207], ["O", 0.6262, 0.4467, 0.6616], ["Ba", 0.6788, 0.2397, 0.7475], ["Ge", 0.2675, 0.0077, 0.9406], ["O", 0.4392, 0.9616, 0.7706], ["Ge", 0.3761, 0.8884, 0.8978], ["O", 0.4805, 0.683, 0.6648], ["Ge", 0.9676, 0.7816, 0.6378], ["O", 0.2898, 0.2657, 0.8172], ["O", 0.6411, 0.8565, 0.6199], ["O", 0.0406, 0.5715, 0.8337], ["O", 0.8969, 0.4896, 0.7804], ["O", 0.1091, 0.1721, 0.6607], ["O", 0.9267, 0.9352, 0.6186], ["O", 0.1256, 0.9955, 0.9219], ["O", 0.6351, 0.1896, 0.8361], ["O", 0.5073, 0.4759, 0.9624], ["Ge", 0.3639, 0.3353, 0.948], ["O", 0.8899, 0.3446, 0.9143], ["Ge", 0.7897, 0.48, 0.6478], ["Ge", 0.8417, 0.3243, 0.9485], ["O", 0.7627, 0.4711, 0.8329], ["O", 0.9932, 0.4757, 0.9635], ["O", 0.3167, 0.5569, 0.8199]]}, "structure_after_r2scan": {"lattice_angstrom": [[9.567, 5.524, 0.0], [-9.567, 5.524, 0.0], [0.0, 0.0, 48.169]], "sites_fractional": [["Ga", 0.0015, 0.5045, 0.5822], ["Ga", 0.1631, 0.8368, 0.5833], ["Ga", 0.9933, 0.9955, 0.5812], ["Ga", 0.1645, 0.3404, 0.5832], ["Ga", 0.3327, 0.6665, 0.5794], ["Ga", 0.3323, 0.1764, 0.5851], ["Ga", 0.5036, 0.5078, 0.5838], ["Ga", 0.6631, 0.8342, 0.581], ["Ga", 0.494, 0.994, 0.5839], ["Ga", 0.6728, 0.3387, 0.584], ["Ga", 0.8305, 0.6673, 0.5804], ["Ga", 0.8341, 0.1687, 0.582], ["N", 0.1668, 0.6723, 0.5687], ["N", 0.3318, 0.0075, 0.5711], ["N", 0.1626, 0.1696, 0.5713], ["N", 0.3332, 0.4984, 0.5687], ["N", 0.4972, 0.8341, 0.5679], ["N", 0.5029, 0.3382, 0.5711], ["N", 0.6658, 0.6697, 0.5682], ["N", 0.8311, 0.001, 0.5677], ["N", 0.6625, 0.1651, 0.5709], ["N", 0.8351, 0.502, 0.5686], ["N", 0.998, 0.8336, 0.5679], ["N", 0.0001, 0.3371, 0.5689], ["Ga", 0.1661, 0.6677, 0.5286], ["Ga", 0.3332, 0.0013, 0.5298], ["Ga", 0.1664, 0.1673, 0.5295], ["Ga", 0.3336, 0.4992, 0.5285], ["Ga", 0.5001, 0.8341, 0.5281], ["Ga", 0.5007, 0.3341, 0.5298], ["Ga", 0.6663, 0.667, 0.5283], ["Ga", 0.833, 0.0001, 0.5281], ["Ga", 0.6656, 0.1662, 0.5296], ["Ga", 0.8336, 0.4998, 0.5285], ["Ga", 1.0, 0.8332, 0.5281], ["Ga", 0.0003, 0.3338, 0.5286], ["N", 0.0, 0.5, 0.5153], ["N", 0.1667, 0.8333, 0.5153], ["N", 0.0, 0.0, 0.5153], ["N", 0.1667, 0.3333, 0.5153], ["N", 0.3333, 0.6667, 0.5153], ["N", 0.3333, 0.1667, 0.5153], ["N", 0.5, 0.5, 0.5153], ["N", 0.6667, 0.8333, 0.5153], ["N", 0.5, 0.0, 0.5153], ["N", 0.6667, 0.3333, 0.5153], ["N", 0.8333, 0.6667, 0.5153], ["N", 0.8333, 0.1667, 0.5153], ["Ga", 0.0, 0.5, 0.4746], ["Ga", 0.1667, 0.8333, 0.4746], ["Ga", 0.0, 0.0, 0.4746], ["Ga", 0.1667, 0.3333, 0.4746], ["Ga", 0.3333, 0.6667, 0.4746], ["Ga", 0.3333, 0.1667, 0.4746], ["Ga", 0.5, 0.5, 0.4746], ["Ga", 0.6667, 0.8333, 0.4746], ["Ga", 0.5, 0.0, 0.4746], ["Ga", 0.6667, 0.3333, 0.4746], ["Ga", 0.8333, 0.6667, 0.4746], ["Ga", 0.8333, 0.1667, 0.4746], ["N", 0.1667, 0.6667, 0.4614], ["N", 0.3333, 1.0, 0.4614], ["N", 0.1667, 0.1667, 0.4614], ["N", 0.3333, 0.5, 0.4614], ["N", 0.5, 0.8333, 0.4614], ["N", 0.5, 0.3333, 0.4614], ["N", 0.6667, 0.6667, 0.4614], ["N", 0.8333, 1.0, 0.4614], ["N", 0.6667, 0.1667, 0.4614], ["N", 0.8333, 0.5, 0.4614], ["N", 0.0, 0.8333, 0.4614], ["N", 1.0, 0.3333, 0.4614], ["Ga", 0.1667, 0.6667, 0.4207], ["Ga", 0.3333, 1.0, 0.4207], ["Ga", 0.1667, 0.1667, 0.4207], ["Ga", 0.3333, 0.5, 0.4207], ["Ga", 0.5, 0.8333, 0.4207], ["Ga", 0.5, 0.3333, 0.4207], ["Ga", 0.6667, 0.6667, 0.4207], ["Ga", 0.8333, 1.0, 0.4207], ["Ga", 0.6667, 0.1667, 0.4207], ["Ga", 0.8333, 0.5, 0.4207], ["Ga", 0.0, 0.8333, 0.4207], ["Ga", 1.0, 0.3333, 0.4207], ["N", 0.0, 0.5, 0.4074], ["N", 0.1667, 0.8333, 0.4074], ["N", 0.0, 0.0, 0.4074], ["N", 0.1667, 0.3333, 0.4074], ["N", 0.3333, 0.6667, 0.4074], ["N", 0.3333, 0.1667, 0.4074], ["N", 0.5, 0.5, 0.4074], ["N", 0.6667, 0.8333, 0.4074], ["N", 0.5, 0.0, 0.4074], ["N", 0.6667, 0.3333, 0.4074], ["N", 0.8333, 0.6667, 0.4074], ["N", 0.8333, 0.1667, 0.4074], ["Ga", 0.0, 0.5, 0.3668], ["Ga", 0.1667, 0.8333, 0.3668], ["Ga", 0.0, 0.0, 0.3668], ["Ga", 0.1667, 0.3333, 0.3668], ["Ga", 0.3333, 0.6667, 0.3668], ["Ga", 0.3333, 0.1667, 0.3668], ["Ga", 0.5, 0.5, 0.3668], ["Ga", 0.6667, 0.8333, 0.3668], ["Ga", 0.5, 0.0, 0.3668], ["Ga", 0.6667, 0.3333, 0.3668], ["Ga", 0.8333, 0.6667, 0.3668], ["Ga", 0.8333, 0.1667, 0.3668], ["N", 0.1667, 0.6667, 0.3535], ["N", 0.3333, 1.0, 0.3535], ["N", 0.1667, 0.1667, 0.3535], ["N", 0.3333, 0.5, 0.3535], ["N", 0.5, 0.8333, 0.3535], ["N", 0.5, 0.3333, 0.3535], ["N", 0.6667, 0.6667, 0.3535], ["N", 0.8333, 1.0, 0.3535], ["N", 0.6667, 0.1667, 0.3535], ["N", 0.8333, 0.5, 0.3535], ["N", 0.0, 0.8333, 0.3535], ["N", 1.0, 0.3333, 0.3535], ["H", 0.3333, 1.0, 0.3323], ["H", 0.1667, 0.1667, 0.3323], ["H", 0.3333, 0.5, 0.3323], ["H", 0.5, 0.8333, 0.3323], ["H", 0.6667, 0.6667, 0.3323], ["H", 0.6667, 0.1667, 0.3323], ["H", 0.8333, 0.5, 0.3323], ["H", 0.0, 0.8333, 0.3323], ["H", 1.0, 0.3333, 0.3323], ["Ga", 0.0033, 0.4973, 0.0005], ["Ga", 0.1741, 0.8349, 0.0001], ["Ga", 0.9946, 0.9913, 0.999], ["Ga", 0.1717, 0.331, 0.9984], ["Ga", 0.3366, 0.6664, 0.001], ["Ga", 0.3365, 0.1634, 0.0022], ["Ga", 0.5038, 0.4994, 0.9998], ["Ga", 0.6696, 0.8354, 0.9985], ["Ga", 0.5051, 0.9997, 0.0012], ["Ga", 0.6696, 0.3304, 0.9981], ["Ga", 0.8378, 0.6664, 0.0045], ["Ga", 0.8361, 0.1653, 0.9997], ["N", 0.1684, 0.6663, 0.0131], ["N", 0.3377, 1.0, 0.0142], ["N", 0.165, 0.16, 0.0119], ["N", 0.3363, 0.4979, 0.0131], ["N", 0.5033, 0.8318, 0.0144], ["N", 0.5039, 0.3316, 0.013], ["N", 0.6703, 0.6673, 0.0123], ["N", 0.8343, 0.9984, 0.0132], ["N", 0.67, 0.1671, 0.0137], ["N", 0.835, 0.4985, 0.0133], ["N", 0.0051, 0.8316, 0.0137], ["N", 0.0073, 0.3314, 0.0133], ["Ga", 0.1669, 0.6667, 0.0537], ["Ga", 0.3343, 0.9999, 0.0544], ["Ga", 0.1656, 0.166, 0.0534], ["Ga", 0.3331, 0.4994, 0.0536], ["Ga", 0.5006, 0.8334, 0.0541], ["Ga", 0.5014, 0.3333, 0.0537], ["Ga", 0.666, 0.6673, 0.0539], ["Ga", 0.8329, 0.0, 0.0535], ["Ga", 0.6672, 0.1668, 0.0537], ["Ga", 0.8332, 0.4985, 0.0541], ["Ga", 0.0017, 0.8343, 0.0544], ["Ga", 0.0011, 0.3325, 0.0536], ["N", 0.0, 0.5, 0.0672], ["N", 0.1667, 0.8333, 0.0672], ["N", 0.0, 0.0, 0.0672], ["N", 0.1667, 0.3333, 0.0672], ["N", 0.3333, 0.6667, 0.0672], ["N", 0.3333, 0.1667, 0.0672], ["N", 0.5, 0.5, 0.0672], ["N", 0.6667, 0.8333, 0.0672], ["N", 0.5, 0.0, 0.0672], ["N", 0.6667, 0.3333, 0.0672], ["N", 0.8333, 0.6667, 0.0672], ["N", 0.8333, 0.1667, 0.0672], ["Ga", 0.0, 0.5, 0.1078], ["Ga", 0.1667, 0.8333, 0.1078], ["Ga", 0.0, 0.0, 0.1078], ["Ga", 0.1667, 0.3333, 0.1078], ["Ga", 0.3333, 0.6667, 0.1078], ["Ga", 0.3333, 0.1667, 0.1078], ["Ga", 0.5, 0.5, 0.1078], ["Ga", 0.6667, 0.8333, 0.1078], ["Ga", 0.5, 0.0, 0.1078], ["Ga", 0.6667, 0.3333, 0.1078], ["Ga", 0.8333, 0.6667, 0.1078], ["Ga", 0.8333, 0.1667, 0.1078], ["N", 0.1667, 0.6667, 0.1211], ["N", 0.3333, 1.0, 0.1211], ["N", 0.1667, 0.1667, 0.1211], ["N", 0.3333, 0.5, 0.1211], ["N", 0.5, 0.8333, 0.1211], ["N", 0.5, 0.3333, 0.1211], ["N", 0.6667, 0.6667, 0.1211], ["N", 0.8333, 1.0, 0.1211], ["N", 0.6667, 0.1667, 0.1211], ["N", 0.8333, 0.5, 0.1211], ["N", 0.0, 0.8333, 0.1211], ["N", 1.0, 0.3333, 0.1211], ["Ga", 0.1667, 0.6667, 0.1618], ["Ga", 0.3333, 1.0, 0.1618], ["Ga", 0.1667, 0.1667, 0.1618], ["Ga", 0.3333, 0.5, 0.1618], ["Ga", 0.5, 0.8333, 0.1618], ["Ga", 0.5, 0.3333, 0.1618], ["Ga", 0.6667, 0.6667, 0.1618], ["Ga", 0.8333, 1.0, 0.1618], ["Ga", 0.6667, 0.1667, 0.1618], ["Ga", 0.8333, 0.5, 0.1618], ["Ga", 0.0, 0.8333, 0.1618], ["Ga", 1.0, 0.3333, 0.1618], ["N", 0.0, 0.5, 0.175], ["N", 0.1667, 0.8333, 0.175], ["N", 0.0, 0.0, 0.175], ["N", 0.1667, 0.3333, 0.175], ["N", 0.3333, 0.6667, 0.175], ["N", 0.3333, 0.1667, 0.175], ["N", 0.5, 0.5, 0.175], ["N", 0.6667, 0.8333, 0.175], ["N", 0.5, 0.0, 0.175], ["N", 0.6667, 0.3333, 0.175], ["N", 0.8333, 0.6667, 0.175], ["N", 0.8333, 0.1667, 0.175], ["Ga", 0.0, 0.5, 0.2157], ["Ga", 0.1667, 0.8333, 0.2157], ["Ga", 0.0, 0.0, 0.2157], ["Ga", 0.1667, 0.3333, 0.2157], ["Ga", 0.3333, 0.6667, 0.2157], ["Ga", 0.3333, 0.1667, 0.2157], ["Ga", 0.5, 0.5, 0.2157], ["Ga", 0.6667, 0.8333, 0.2157], ["Ga", 0.5, 0.0, 0.2157], ["Ga", 0.6667, 0.3333, 0.2157], ["Ga", 0.8333, 0.6667, 0.2157], ["Ga", 0.8333, 0.1667, 0.2157], ["N", 0.1667, 0.6667, 0.229], ["N", 0.3333, 1.0, 0.229], ["N", 0.1667, 0.1667, 0.229], ["N", 0.3333, 0.5, 0.229], ["N", 0.5, 0.8333, 0.229], ["N", 0.5, 0.3333, 0.229], ["N", 0.6667, 0.6667, 0.229], ["N", 0.8333, 1.0, 0.229], ["N", 0.6667, 0.1667, 0.229], ["N", 0.8333, 0.5, 0.229], ["N", 0.0, 0.8333, 0.229], ["N", 1.0, 0.3333, 0.229], ["H", 0.3333, 1.0, 0.2501], ["H", 0.1667, 0.1667, 0.2501], ["H", 0.3333, 0.5, 0.2501], ["H", 0.5, 0.8333, 0.2501], ["H", 0.6667, 0.6667, 0.2501], ["H", 0.6667, 0.1667, 0.2501], ["H", 0.8333, 0.5, 0.2501], ["H", 0.0, 0.8333, 0.2501], ["H", 1.0, 0.3333, 0.2501], ["Ge", 0.4699, 0.5979, 0.8003], ["Ge", 0.3701, 0.2903, 0.7868], ["Ge", 0.49, 0.4206, 0.8851], ["O", 0.3429, 0.1684, 0.9613], ["O", 0.9233, 0.9179, 0.9644], ["Ge", 0.2628, 0.3036, 0.6438], ["Ge", 0.8368, 0.6335, 0.9043], ["O", 0.4693, 0.821, 0.9142], ["Ge", 0.5581, 0.9027, 0.7819], ["O", 0.6581, 0.5307, 0.8977], ["O", 0.8743, 0.2441, 0.7165], ["O", 0.2154, 0.9453, 0.74], ["O", 0.7106, 0.7002, 0.6744], ["O", 0.4226, 0.9269, 0.8633], ["Ge", 0.107, 0.1821, 0.8276], ["O", 0.9055, 0.6774, 0.9385], ["O", 0.0151, 0.503, 0.6201], ["O", 0.3478, 0.7116, 0.7175], ["O", 0.0906, 0.4429, 0.6745], ["O", 0.866, 0.1587, 0.6188], ["O", 0.182, 0.8647, 0.9625], ["Ge", 0.0952, 0.8809, 0.8243], ["O", 0.1442, 0.7008, 0.7687], ["O", 0.5237, 0.2864, 0.7965], ["O", 0.4558, 0.9545, 0.6216], ["O", 0.7951, 0.3664, 0.6741], ["O", 0.1865, 0.3846, 0.6234], ["O", 0.0495, 0.0026, 0.8367], ["O", 0.7088, 0.0347, 0.7691], ["O", 0.3795, 0.4265, 0.6684], ["O", 0.115, 0.4236, 0.7575], ["Ge", 0.9344, 0.383, 0.6941], ["Ge", 0.8195, 0.9944, 0.631], ["O", 0.1337, 0.8447, 0.6205], ["Ge", 0.7818, 0.8666, 0.6894], ["O", 0.9347, 0.7379, 0.8118], ["Ge", 0.9621, 0.8629, 0.9341], ["Ge", 0.2926, 0.1242, 0.7262], ["O", 0.1719, 0.1825, 0.7156], ["Ge", 0.043, 0.5271, 0.7558], ["O", 0.4725, 0.9211, 0.6745], ["Ge", 0.5839, 0.0085, 0.8463], ["O", 0.3744, 0.3197, 0.912], ["O", 0.8232, 0.6567, 0.6188], ["O", 0.6475, 0.8508, 0.7125], ["Ba", 0.5066, 0.1721, 0.6609], ["O", 0.3266, 0.6566, 0.6174], ["Ba", 0.3121, 0.4649, 0.722], ["O", 0.2482, 0.0418, 0.6903], ["O", 0.8674, 0.8104, 0.9011], ["O", 0.725, 0.0306, 0.8649], ["Ba", 0.9667, 0.1359, 0.7533], ["O", 0.4715, 0.2223, 0.7236], ["O", 0.6386, 0.8256, 0.9611], ["Ba", 0.1713, 0.5123, 0.9259], ["Ba", 0.1381, 0.766, 0.6968], ["Ba", 0.888, 0.3005, 0.8627], ["O", 0.496, 0.7251, 0.7754], ["Ge", 0.0902, 0.0529, 0.6861], ["O", 0.3878, 0.0307, 0.915], ["Ge", 0.4939, 0.8342, 0.9505], ["O", 0.974, 0.1769, 0.8097], ["O", 0.1787, 0.549, 0.8711], ["O", 0.4149, 0.5204, 0.8742], ["O", 0.1472, 0.8316, 0.8538], ["O", 0.695, 0.3342, 0.9606], ["Ba", 0.7634, 0.829, 0.8496], ["Ge", 0.9094, 0.5653, 0.8114], ["Ge", 0.2553, 0.8808, 0.769], ["O", 0.974, 0.5223, 0.722], ["O", 0.5588, 0.8939, 0.819], ["Ge", 0.5549, 0.5714, 0.6551], ["O", 0.9961, 0.8844, 0.6678], ["Ge", 0.2687, 0.4791, 0.8526], ["O", 0.2114, 0.3316, 0.9597], ["O", 0.9268, 0.5867, 0.8808], ["O", 0.4867, 0.9786, 0.9634], ["Ge", 0.4872, 0.7997, 0.6959], ["O", 0.2397, 0.7001, 0.6579], ["O", 0.8394, 0.1769, 0.9623], ["O", 0.2622, 0.1782, 0.7624], ["O", 0.4238, 0.4607, 0.7756], ["O", 0.7104, 0.3508, 0.6213], ["O", 0.2249, 0.9503, 0.7996], ["O", 0.3441, 0.6802, 0.9629], ["O", 0.1417, 0.2989, 0.8569], ["Ge", 0.5904, 0.3137, 0.8303], ["O", 0.1959, 0.7475, 0.8991], ["Ge", 0.4122, 0.8036, 0.6421], ["O", 0.6005, 0.6206, 0.8219], ["Ge", 0.1015, 0.6638, 0.8662], ["O", 0.8042, 0.9997, 0.6666], ["O", 0.4948, 0.3111, 0.8596], ["Ge", 0.157, 0.5338, 0.6403], ["O", 0.9416, 0.6347, 0.6593], ["O", 0.9352, 0.9597, 0.7099], ["O", 0.3352, 0.2225, 0.6235], ["O", 0.5117, 0.5512, 0.6202], ["O", 0.6251, 0.4562, 0.6601], ["Ba", 0.6734, 0.2354, 0.7482], ["Ge", 0.2686, 0.0076, 0.9408], ["O", 0.4353, 0.9501, 0.77], ["Ge", 0.3699, 0.8838, 0.8973], ["O", 0.4841, 0.7052, 0.6638], ["Ge", 0.9741, 0.788, 0.6371], ["O", 0.2842, 0.2578, 0.8186], ["O", 0.6577, 0.8624, 0.6185], ["O", 0.0372, 0.5668, 0.8329], ["O", 0.8944, 0.4814, 0.7794], ["O", 0.112, 0.1751, 0.6604], ["O", 0.9428, 0.9442, 0.6186], ["O", 0.1255, 0.9968, 0.9225], ["O", 0.6284, 0.1788, 0.8353], ["O", 0.5068, 0.4763, 0.962], ["Ge", 0.3637, 0.3343, 0.9479], ["O", 0.8869, 0.3463, 0.9138], ["Ge", 0.7884, 0.4842, 0.6472], ["Ge", 0.8397, 0.3237, 0.9481], ["O", 0.7578, 0.4586, 0.831], ["O", 0.9924, 0.4733, 0.9632], ["O", 0.3124, 0.5491, 0.8197]]}, "definitions": "The barrier for holes is the channel's valence edge less the insulator's, and that for electrons is the insulator's conduction edge less the channel's. By our own rule, the glass's valence edge passes over one filled level for every 20 anions, which in oxides usually puts it 0.2 to 0.7 eV under the highest, and with nitrogen can put it further. Its conduction edge passes over up to as many empty levels that are spread over fewer than ten atoms.", "run_times": ["r²SCAN and HSE06 on the channel's crystal (4 atoms): 11 s on 16 vCPUs (Intel Xeon).", "melt, quench and vibrations of the glass with PET-MAD, 6 runs (112 atoms): 1,061 to 2,265 s each on 4 vCPUs (AMD EPYC, Intel Xeon).", "r²SCAN relaxation of the glass in the DFT code, 6 runs (112 atoms): 229 to 1,703 s each on 16 vCPUs (Intel Xeon).", "levels of the glass in the DFT code, once with HSE06 and twice with dielectric-dependent PBE0, 6 runs (112 atoms): 592 to 1,079 s each on 16 vCPUs (Intel Xeon).", "melt and quench of the insulator on the channel with PET-MAD, 10 runs (289 atoms): 813 to 1,792 s each on 16 vCPUs (AMD EPYC, Intel Xeon).", "r²SCAN relaxation of the stack in the DFT code, 10 runs (379 atoms): 456 to 1,455 s each on 16 vCPUs (Intel Xeon)."]}